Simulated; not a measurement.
{"formula": "CsYbAlSe3", "space_group": "Cmcm", "property": "plasma frequency and Fermi velocity", "method": {"name": "r²SCAN+rVV10", "program": "The DFT code and BoltzTraP2 26.3.1", "known_error": "In our tests on 28 metals, its plasma frequencies missed the measured ones by 13% in the median and were mostly too high, most of all in the magnets Fe and FeSn, at 1.7 and 2.6 times the measured."}, "notes": ["BoltzTraP2 interpolated the bands from 306 irreducible k-points. The sums over the Fermi surface are at 300 K, without spin–orbit coupling. The plasma frequency is Drude's, unscreened. All electrons are taken to have one mean free path λ, which isn't calculated. Correlations that make electrons heavier are left out.", "r²SCAN+rVV10 puts ytterbium's filled 4f states too high, so the real crystal may be a semiconductor, with no Fermi surface.", "The remaining notes are on the crystal's structure and ground state.", "r²SCAN binds trivalent Yb too weakly, by about 0.6 eV for each Yb atom beyond its usual error, and divalent YbCl₂ by 0.4, in our tests against measurement."], "caution": "Some of these results are doubtful; see the notes after them.", "structure": {"cell": {"a": 4.11, "b": 15.963, "c": 11.085}, "sites": [["Cs", "4c", 0, 0.2637, 0.25], ["Yb", "4a", 0, 0, 0], ["Al", "4c", 0, 0.5437, 0.25], ["Se", "4c", 0, 0.9512, 0.25], ["Se", "8f", 0, 0.3797, 0.5689]], "relaxed_in": "r²SCAN+rVV10", "starting_structure": "a calculated one from the Open Quantum Materials Database"}, "values": {"plasma_frequency_eV": 0.6, "rms_fermi_velocity_1e5_m_per_s": 1.49, "resistivity_times_mean_free_path_1e-16_ohm_m2": 333, "lowest_plasma_frequency_eV": 0.23, "highest_plasma_frequency_eV": 0.91, "resistivity_times_mean_free_path_along_best_axis_1e-16_ohm_m2": 150, "resistivity_times_mean_free_path_along_worst_axis_1e-16_ohm_m2": null}, "ground_state": {"method": "r²SCAN+rVV10", "program": "dft", "energy_above_hull_meV_per_atom": 63, "magnetic_order": "none"}, "notes_on_the_results": {"notes": ["The plasma frequency is 0.91 eV along a, 0.46 along c and 0.23 along b, with a root mean square of 0.60. On their own k-mesh, these sums have 0.19 states per eV and atom at the Fermi level.", "The resistivity times λ is 150 × 10⁻¹⁶ Ω m² along a, 542 along c and 2000 along b, with a harmonic mean of 333. A product of over 999 isn't given as a value, since it is only rough, and the k-mesh's noise can make it far too low.", "In this method it has few carriers, whose number rests on a slight overlap of the bands, so these figures are only rough.", "The remaining notes are on the crystal's structure and ground state.", "r²SCAN puts ytterbium's filled 4f states too high, which often closes a gap. In that functional the crystal's electrons nearly fill whole bands, so the real one may well be a semiconductor.", "Spin–orbit coupling takes the ground state's density of states at the Fermi level from 0.26 to 1.28 per eV per atom. So large a change may come from a sharp peak, and is then unreliable."]}, "run_times": {"this_property": ["r²SCAN+rVV10 single point with band energies, 5 runs (12 atoms, 144 k-points): from 7 s (bands at 54 k-points) to 65 s (bands at 134 k-points) on 16 vCPUs, summing to 2.6 min.", "BoltzTraP2, band interpolation and Boltzmann transport, 3 runs (12 atoms, 16 bands): from 5 s (134 irreducible k-points) to 6 s (54 irreducible k-points) on 4 vCPUs (Intel Xeon), summing to 16 s.", "Together these used 43 vCPU-minutes."]}}